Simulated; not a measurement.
{"formula": "Ca2Ru5B4", "space_group": "Fmmm", "property": "plasma frequency and Fermi velocity", "method": {"name": "r²SCAN", "program": "The DFT code and BoltzTraP2 26.3.1", "known_error": "In our tests on 28 metals, its plasma frequencies missed the measured ones by 13% in the median and were mostly too high, most of all in the magnets Fe and FeSn, at 1.7 and 2.6 times the measured."}, "notes": ["BoltzTraP2 interpolated the bands from 819 irreducible k-points. The sums over the Fermi surface are at 300 K, without spin–orbit coupling. The plasma frequency is Drude's, unscreened. All electrons are taken to have one mean free path λ, which isn't calculated. Correlations that make electrons heavier are left out.", "These are the figures of the magnetic order that is given, and can change much with that order.", "The remaining notes are on the crystal's structure and ground state.", "r²SCAN can give a metal moments that are too large, or that the real one lacks, and can choose the wrong order."], "caution": "The crystal's structure or ground state is in some doubt; see the notes after the results.", "values": {"plasma_frequency_eV": 2.88, "rms_fermi_velocity_1e5_m_per_s": 2.88, "resistivity_times_mean_free_path_1e-16_ohm_m2": 18.5, "lowest_plasma_frequency_eV": 1.73, "highest_plasma_frequency_eV": 3.6, "resistivity_times_mean_free_path_along_best_axis_1e-16_ohm_m2": 12.4, "resistivity_times_mean_free_path_along_worst_axis_1e-16_ohm_m2": 42.7}, "structure": {"cell": {"a": 5.452, "b": 9.917, "c": 11.237}, "sites": [["Ca", "8i", 0, 0, 0.3547], ["Ru", "4a", 0, 0, 0], ["Ru", "8e", 0.25, 0.25, 0], ["Ru", "8f", 0.25, 0.25, 0.25], ["B", "16m", 0, 0.1607, 0.1331]], "relaxed_in": "r²SCAN", "starting_structure": "a calculated one, made by putting other elements into a structure from the Materials Project or the Crystallography Open Database and relaxing it with the learned potential PET-OMat"}, "ground_state": {"method": "r²SCAN", "program": "dft", "energy_above_hull_meV_per_atom": 34, "magnetic_order": "antiferromagnetic"}, "notes_on_the_results": {"notes": ["The plasma frequency is 3.60 eV along a, 2.99 along c and 1.73 along b, with a root mean square of 2.88. On their own k-mesh, these sums have 0.53 states per eV and atom at the Fermi level.", "The resistivity times λ is 12.4 × 10⁻¹⁶ Ω m² along a, 17.3 along c and 42.7 along b, with a harmonic mean of 18.5.", "The remaining notes are on the crystal's structure and ground state.", "The ground state leaves out spin–orbit coupling, which is strong on Ru, and can change or remove the moments, and with them the order and any gap."]}, "run_times": {"this_property": ["r²SCAN single point with band energies, 8 runs (22 atoms, 300 k-points, spin-polarised): from 91 s (bands at 54 k-points) to 3.7 min (bands at 410 k-points) on 16 vCPUs (AMD EPYC), summing to 19 min.", "BoltzTraP2, band interpolation and Boltzmann transport, 4 runs (22 atoms, 24 bands): from 7 s (54 irreducible k-points) to 13 s (819 irreducible k-points) on 4 vCPUs (AMD EPYC), summing to 35 s.", "Together these used 5.0 vCPU-hours."]}}